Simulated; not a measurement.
{"subject": "3C-SiC with Ge on 6.25% of the Si sites (3.0×10²¹ cm⁻³)", "series": ["Dopants on 6.25% of the Si sites of 3C-SiC (3.0×10²¹ cm⁻³)", "Ge on Si in 3C-SiC"], "host": {"name": "3C-SiC", "space_group": "F-43m", "conventional_vectors_ang": {"a": [4.357, 0.0, 0.0], "b": [0.0, 0.0, 4.357], "c": [0.0, -4.357, 0.0]}, "about": "Its lattice was relaxed beforehand in our DFT code, with r²SCAN.", "conduction_edge_at": "X", "valence_edge_at": "Γ"}, "cell": {"about": "One neutral dopant in a periodic cell with the undoped lattice, so the dopants form an ordered array, all of them substitutional, with no pairs, clusters or compensating defects. It doesn't show whether so much can be dissolved, or how much of it would be active in a real sample. In particular, one neutral dopant can't form a negative DX centre by taking another's electron.", "formula": "Si15C16Ge", "nearest_dopants_apart_ang": 7.5, "vectors_ang": [[-4.357, 4.357, 4.357], [4.357, -4.357, 4.357], [4.357, 4.357, -4.357]]}, "structure": {"method": "r²SCAN in VASP 6.6.1 (our patched build), on a k-mesh of 4×4×4, shifted off Γ, with our own optimiser. PBEsol first relaxed 6 starts with no symmetry in a cell of 64 atoms: the dopant on its site, with its neighbours moved out or in, with a bond broken in either of two ways, and shaken. r²SCAN then relaxed the lowest few there, each with the symmetry that it nearly had, and the best once more with no symmetry and a bond stretched. The lowest, and up to three others that might be lower at this concentration, were then relaxed in this cell. A form with less symmetry is taken only if it's lower by about 0.03 eV. In r²SCAN, a dopant whose valence differs from the replaced atom's began with a moment, and unless one is given lost it, or was lower without it. A hybrid's own relaxation, which wasn't run, might trap a carrier that this leaves free.", "site": "Si site, beside 4 C", "point_group": "-43m", "keeps_the_site's_symmetry": true, "dopant's_move_ang": 0.0, "bonds_ang": ["C 1.956", "C 1.956", "C 1.956", "C 1.956"], "the_replaced_atom's_bonds_ang": ["C 1.887", "C 1.887", "C 1.887", "C 1.887"], "atoms_near_the_dopant_ang": ["Ge 0.000 0.000 0.000", "C -1.130 -1.130 1.130", "C -1.130 1.130 -1.130", "C 1.130 -1.130 -1.130", "C 1.130 1.130 1.130", "Si -0.004 -2.188 2.188", "Si -0.004 2.188 -2.188", "Si -2.188 -0.004 2.188", "Si 2.188 2.188 0.004", "Si 2.188 0.004 2.188", "Si -2.188 2.188 -0.004", "Si 0.004 2.188 2.188", "Si 0.004 -2.188 -2.188", "Si 2.188 -0.004 -2.188", "Si 2.188 -2.188 -0.004", "Si -2.188 0.004 -2.188", "Si -2.188 -2.188 0.004", "C 1.084 -3.266 1.084", "C -3.266 -1.084 -1.084", "C 1.084 1.084 -3.266", "C 3.266 1.084 -1.084", "C 3.266 -1.084 1.084", "C 1.084 3.266 -1.084", "C 1.084 -1.084 3.266", "C -3.266 1.084 1.084", "C -1.084 3.266 1.084", "C -1.084 1.084 3.266", "C -1.084 -1.084 -3.266", "C -1.084 -3.266 -1.084"]}, "lattice_strain": {"method": "r²SCAN in VASP 6.6.1 (our patched build): the doped cell's stress, less the undoped cell's and corrected for the plane waves' cutoff and the forces left on its atoms, over the host's stiffness. This is the strain that would free the cell, to first order, averaged over the dopant's orientations. It includes the free carriers' own effect. The bands below are at the undoped lattice, and the gap's further change is the undoped host's under this strain, in r²SCAN.", "known_error": "Against measured lattices, for 17 dopants in Si, Ge, diamond, GaAs, GaSb and two oxides, the median error in the strain over the dopants' density was 0.25 Å³, or 9%, with every sign right, which passed our check. In those oxides, Nb's in SrTiO₃ was 1% too large, and Sn's in In₂O₃ 37% too small. It has no layered host.", "mean_linear_strain_percent": 0.311, "linear_strain_over_the_dopants'_density_ang3": 1.03, "gap's_further_change_eV": 0.006}, "bands": {"method": "Each method is a self-consistent run in VASP 6.6.1 (our patched build) on the structure above, with a Gaussian smearing of 0.08 eV and no spin–orbit coupling. Our own script unfolds its orbitals by projecting them on the host's Bloch states. A doped cell's band edge is where most of the weight of the host's edge state has gone, so the dopant's own states may lie in the gap beyond it. Where the dopant splits degenerate states, an edge or valley is the mean of those that fold onto one k-point of the cell. Changes are from the same cell with no dopant, and an edge's own shift is against the mean potential at the cores of the host's atoms beyond the dopant's neighbours. A share on an atom is that of the weight within all the atoms' spheres. Carriers count as free where over half of their orbital (or 35%, if that gives a whole number of them) lies on the host's few states nearest the edge, or nearly all on its nearest dozen, and the edge itself holds some. Two filled orbitals that share one such state evenly count as one. The plane waves reach 430 eV, with the PAW files C_GW, Ge_d_GW and Si_GW.", "known_error": "For 11 isovalent dopants in tetrahedral hosts and In₂O₃, HSE06's change of gap, with the lattice free, always had the measured sign, and a median error of 0.02 eV, or 18% (15 to 34% in the meta-GGAs). It missed our check on the differences between one host's dopants. In our tests on F in ZnO and Al in Si, a cutoff of 620 eV with finer grids moved the meta-GGAs' change of gap, Fermi level and mass by at most 1%. For Al in 54 atoms of Si, a finer k-mesh moved HSE06's by 3%, 1% and under 1%. The array's shape matters. For 147 dopants in two shapes of cell, scaled to one concentration, r²SCAN's change of gap differed by a median of 0.012 eV (28% of it), and for one in ten by over 0.04 eV, or more than its own size.", "HSE06, a screened hybrid": {"k_mesh": "3×3×3, through Γ", "spin": "It was run without spin.", "outcome": "It gives no free carriers.", "undoped_gap_eV": 2.223, "gap_change_eV": 0.023, "conduction_edge": {"shift_eV": 0.038, "weight_kept_percent": 99, "on_the_dopant_percent": 4.8}, "valence_edge": {"shift_eV": 0.015, "weight_kept_percent": 98, "on_the_dopant_percent": 2.5}, "gap_between_the_cell's_filled_and_empty_bands_at_the_k_points_run_eV": 2.247, "conduction_band_at_the_level_that_one_electron_for_each_dopant_would_reach": {"slope_over_the_undoped_band's": 0.99, "at_each_pair_of_k_points": [0.99, 0.99], "with_only_the_seven_nearest_put_down_to_the_array": 0.99, "with_the_array's_own_slowing": 0.99, "weight_kept_percent": 99, "on_the_dopant_percent": 5.4, "mostly_in_its_shell": "p", "on_the_replaced_atom_when_undoped_percent": 4.7}}, "r²SCAN, a meta-GGA": {"k_mesh": "6×6×6, shifted off Γ", "spin": "It was run without spin.", "outcome": "It gives no free carriers.", "undoped_gap_eV": 1.72, "gap_change_eV": 0.025, "conduction_edge": {"shift_eV": 0.041, "weight_kept_percent": 98, "on_the_dopant_percent": 4.8}, "valence_edge": {"shift_eV": 0.015, "weight_kept_percent": 98, "on_the_dopant_percent": 2.4}, "gap_between_the_cell's_filled_and_empty_bands_at_the_k_points_run_eV": 1.746, "conduction_band_at_the_level_that_one_electron_for_each_dopant_would_reach": {"slope_over_the_undoped_band's": 0.99, "at_each_pair_of_k_points": [0.98, 0.99], "with_only_the_seven_nearest_put_down_to_the_array": 0.99, "with_the_array's_own_slowing": 0.99, "weight_kept_percent": 99, "on_the_dopant_percent": 5.5, "mostly_in_its_shell": "p", "on_the_replaced_atom_when_undoped_percent": 4.7}}, "TASK, a meta-GGA made for band gaps": {"k_mesh": "6×6×6, shifted off Γ", "spin": "It was run without spin.", "outcome": "It gives no free carriers.", "undoped_gap_eV": 1.99, "gap_change_eV": 0.028, "conduction_edge": {"shift_eV": 0.047, "weight_kept_percent": 98, "on_the_dopant_percent": 5.0}, "valence_edge": {"shift_eV": 0.019, "weight_kept_percent": 98, "on_the_dopant_percent": 2.4}, "gap_between_the_cell's_filled_and_empty_bands_at_the_k_points_run_eV": 2.017, "conduction_band_at_the_level_that_one_electron_for_each_dopant_would_reach": {"slope_over_the_undoped_band's": 0.99, "at_each_pair_of_k_points": [0.98, 0.99], "with_only_the_seven_nearest_put_down_to_the_array": 0.99, "with_the_array's_own_slowing": 0.99, "weight_kept_percent": 99, "on_the_dopant_percent": 5.7, "mostly_in_its_shell": "p", "on_the_replaced_atom_when_undoped_percent": 4.7}}, "LAK, a meta-GGA made for gaps and bonding": {"k_mesh": "6×6×6, shifted off Γ", "spin": "It was run without spin.", "outcome": "It gives no free carriers.", "undoped_gap_eV": 2.134, "gap_change_eV": 0.02, "conduction_edge": {"shift_eV": 0.04, "weight_kept_percent": 99, "on_the_dopant_percent": 4.8}, "valence_edge": {"shift_eV": 0.02, "weight_kept_percent": 98, "on_the_dopant_percent": 2.6}, "gap_between_the_cell's_filled_and_empty_bands_at_the_k_points_run_eV": 2.153, "conduction_band_at_the_level_that_one_electron_for_each_dopant_would_reach": {"slope_over_the_undoped_band's": 0.99, "at_each_pair_of_k_points": [0.99, 0.99], "with_only_the_seven_nearest_put_down_to_the_array": 0.99, "with_the_array's_own_slowing": 0.99, "weight_kept_percent": 99, "on_the_dopant_percent": 5.4, "mostly_in_its_shell": "p", "on_the_replaced_atom_when_undoped_percent": 4.8}}, "agreement": "The methods agree on the number of free carriers. At the undoped lattice the gap widens in HSE06, r²SCAN, TASK and LAK."}, "run_times": ["PBEsol relaxation of a doped cell in VASP, 6 runs (64 atoms): 100 to 294 s each on 8 vCPUs (AMD EPYC).", "r²SCAN relaxation of a doped cell in VASP, 2 runs (32 to 64 atoms): 218 to 555 s each on 8 vCPUs (AMD EPYC).", "r²SCAN relaxation of a doped cell in VASP (64 atoms): 1,906 s on 16 vCPUs (AMD EPYC).", "r²SCAN stress of the doped cell in VASP (32 atoms): 251 s on 8 vCPUs (AMD EPYC).", "r²SCAN stress of the undoped cell in VASP (32 atoms): 257 s on 8 vCPUs (AMD EPYC).", "r²SCAN bands of the doped cell in VASP (32 atoms): 203 s on 8 vCPUs (AMD EPYC).", "r²SCAN bands of the undoped cell in VASP (32 atoms): 164 s on 16 vCPUs (AMD EPYC).", "TASK bands of the doped cell in VASP (32 atoms): 188 s on 8 vCPUs (Intel Xeon).", "TASK bands of the undoped cell in VASP (32 atoms): 177 s on 16 vCPUs (AMD EPYC).", "LAK bands of the doped cell in VASP (32 atoms): 198 s on 8 vCPUs (Intel Xeon).", "LAK bands of the undoped cell in VASP (32 atoms): 144 s on 16 vCPUs (AMD EPYC).", "HSE06 bands of the doped cell in VASP (32 atoms): 652 s on 32 vCPUs (AMD EPYC).", "HSE06 bands of the undoped cell in VASP (32 atoms): 540 s on 32 vCPUs (Intel Xeon)."]}